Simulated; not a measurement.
{"formula": "In3AsP2", "space_group": "Cc", "property": "surface energy and band edges", "of": {"face": "(1 1 -1)", "terminations": ["2 In, with 2 P at 0.45 Å beneath it as cut", "AsP, with 2 In at 0.42 Å beneath it as cut"]}, "method": {"name": "r²SCAN+rVV10 on a slab", "program": "dft"}, "notes": ["The cut breaks 6.8 In–P (2.55 Å) and 3.4 In–As (2.62 Å) bonds per nm², for the two new faces together.", "The slab's two sides differ, so its energy and stress are their means, and any pair of numbers is in the order of the terminations.", "The slab is bare and stoichiometric. A learned potential (PET-OMat) chose its cut."], "caution": "Some of these results are doubtful; see the notes after them.", "values": {"mean_surface_energy_J_per_m2": null, "ionisation_energy_eV": null, "electron_affinity_eV": null}, "structure": {"cell": {"a": 7.286, "b": 12.624, "c": 7.284, "beta": 109.45}, "sites": [["In", "4a", 0, 0.083, 0], ["In", "4a", 0.0097, 0.2459, 0.5008], ["In", "4a", 0.0118, 0.4124, 0.0086], ["As", "4a", 0.3821, 0.0842, 0.1275], ["P", "4a", 0.3819, 0.2517, 0.6285], ["P", "4a", 0.3825, 0.417, 0.1282]], "relaxed_in": "r²SCAN+rVV10", "starting_structure": "a calculated one from the Alexandria database", "slab": {"atoms": 36, "thickness_A": 16.1, "surface_cell": {"a": 7.29, "b": 8.41, "gamma": 106.8}}}, "ground_state": {"method": "r²SCAN+rVV10", "program": "dft", "energy_above_hull_meV_per_atom": 2, "magnetic_order": "none"}, "notes_on_the_results": {"notes": ["As cut, the slab has an electric field inside, from a polar cut or from charge that passes between its sides, and it wasn't relaxed. Another termination of this face needn't have one. Such a field tilts a slab's levels, and makes its energy depend on its thickness. So its figures are unreliable, and none is given as a value.", "The remaining notes are on the crystal's structure and ground state.", "At its size, the gap in r²SCAN+rVV10 is typically 20 to 40% too narrow, by our tests, and can be under half the real one."], "on_the_method": {"known_error": "None applies, since it gives no value."}}, "run_times": {"this_property": ["The learned potential PET-OMat, first guess at the structure, which DFT may not use (12 atoms): 8 s on 4 vCPUs (AMD EPYC).", "The learned potential PET-OMat, screening and relaxations of candidate slabs, 5 runs (at most 128 atoms): from 47 s (1 face) to 4.8 min (15 faces) on 16 vCPUs (AMD EPYC), summing to 9.2 min.", "r²SCAN+rVV10 relaxation in a fixed cell, 4 runs (cell with vacuum): from 29 s (24 atoms, 16 k-points, 4 steps) to 2.8 min (96 atoms, 4 k-points, 4 steps) on 16 vCPUs (AMD EPYC), summing to 5.5 min.", "r²SCAN+rVV10 single point, 25 runs: from 16 s (12 atoms, 112 k-points) to 4.2 min (72 atoms, 32 k-points, cell with vacuum) on 16 vCPUs (AMD EPYC), summing to 33 min.", "r²SCAN+rVV10 single point, 4 runs: from 19 s (12 atoms, 80 k-points) to 83 s (24 atoms, 9 k-points, cell with vacuum) on 4 vCPUs, summing to 2.8 min.", "r²SCAN+rVV10 single point with band energies, 2 runs (cell with vacuum): 64 s (36 atoms, 16 k-points, bands at 20 k-points) and 3.7 min (96 atoms, 9 k-points, bands at 12 k-points) on 16 vCPUs (AMD EPYC).", "r²SCAN+rVV10 single point with band energies, 2 runs (12 atoms, bands at 1 k-point): 16 s (4×4×4 k-mesh) and 18 s (60 k-points) on 4 vCPUs (AMD EPYC).", "HSE06 single point (12 atoms, 60 k-points): 45 s on 16 vCPUs (AMD EPYC).", "HSE06 single point (24 atoms, 9 k-points, cell with vacuum): 5.5 min on 16 vCPUs (AMD EPYC).", "HSE06 single point (60 atoms, 4 k-points, cell with vacuum): 36 min on 32 vCPUs (AMD EPYC).", "Together these used 35 vCPU-hours.", "These runs were for 8 cuts of its faces together."]}}